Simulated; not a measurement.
{"formula": "Cs5TlBr6", "space_group": "C2/m", "property": "spin–orbit splittings at the band edges", "method": {"name": "r²SCAN with spin–orbit coupling", "program": "dft", "known_error": "In our tests on 11 semiconductors with no atom heavier than tellurium, r²SCAN's split-off energies were typically 5% under the measured ones (in Carrier and Wei, arXiv:cond-mat/0403409), while its gaps are usually too narrow, and its spin splittings have had only one test against measurement (Sakano et al., arXiv:1205.3005)."}, "notes": ["The bands, and so the gap, were made self-consistent with spin–orbit coupling, with no atom moved.", "The crystal has an inversion, which with time reversal keeps every level twofold, so no band's spins are split.", "The ground state's gap with the coupling is from another run, whose band edges were sought in another way.", "Coordinates of k are in the reciprocal axes of the conventional cell.", "The remaining notes are on the crystal's structure and ground state.", "Without spin–orbit coupling, the gap in r²SCAN+rVV10 of a halide of Tl or Pb is typically about 10% too narrow.", "With spin–orbit coupling a gap in r²SCAN+rVV10 is usually too narrow, so it needn't be nearer the real one than the gap without."], "values": {"r²SCAN_gap_without_the_coupling_eV": 4.75, "r²SCAN_gap_with_the_coupling_eV": 4.29, "valence_top_at": "zone-boundary point k = (0, 0, 0.5)", "conduction_bottom_at": "zone-boundary point k = (0, 0, 0.5)", "valence_spin_splitting_meV": 0, "valence_spin_splitting_coefficient_α_eV_Å": 0, "conduction_spin_splitting_meV": 0, "conduction_spin_splitting_coefficient_α_eV_Å": 0}, "structure": {"cell": {"a": 8.716, "b": 15.089, "c": 8.706, "beta": 109.54}, "sites": [["Cs", "2a", 0, 0, 0], ["Cs", "4g", 0, 0.3295, 0], ["Cs", "4h", 0, 0.1654, 0.5], ["Tl", "2d", 0, 0.5, 0.5], ["Br", "4i", 0.2645, 0, 0.744], ["Br", "8j", 0.2384, 0.341, 0.7398]], "relaxed_in": "r²SCAN+rVV10", "starting_structure": "a calculated one from the Alexandria database"}, "ground_state": {"method": "r²SCAN+rVV10", "program": "dft", "energy_above_hull_meV_per_atom": 47, "magnetic_order": "none"}, "notes_on_the_results": {"notes": ["Without the coupling, the conduction edge at the zone-boundary point k = (0, 0, 0.5) has three levels within 471 meV. With it, the second pair of levels there lies 750 meV higher than the first, and the third 1.06 eV higher. The closest fit to one threefold level has a split-off energy of 827 meV. That doesn't count as a value, since levels so far apart may be unrelated, and fit by chance.", "Without the coupling, the valence edge isn't a threefold level that lies clear of the other bands, so it gets no split-off energy."]}, "run_times": {"this_property": ["r²SCAN single point, 2 runs (12 atoms): 18 s (3×3×3 k-mesh) and 41 s (80 k-points) on 4 vCPUs (Intel Xeon).", "r²SCAN single point with band energies, 2 runs (12 atoms, 3×3×3 k-mesh): 12 s (bands at 43 k-points) and 25 s (bands at 77 k-points) on 16 vCPUs (Intel Xeon).", "r²SCAN single point with band energies (12 atoms, 3×3×3 k-mesh, bands at 17 k-points): 25 s on 4 vCPUs (Intel Xeon).", "r²SCAN+SOC single point with band energies (12 atoms, 3×3×3 k-mesh, with a search for the band edges over many further k-points): 31 s on 16 vCPUs (Intel Xeon).", "Together these used 24 vCPU-minutes."]}}